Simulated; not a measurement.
{"formula": "Ag2GeS3", "space_group": "Cmc2_1", "property": "relaxed structure and ground state", "method": {"name": "optB88-vdW", "program": "VASP 6.6.1", "in_general": "The crystal is relaxed with density functional theory in VASP, a plane-wave PAW code, using optB88-vdW, a nonlocal van der Waals functional, with spin. DFT starts from a learned potential's guess (PET-MAD or PET-OMat) where that lies near the starting structure, and from the starting structure too where the guess goes far. A few collinear magnetic orders are tried wherever a moment survives, and the relaxation keeps the starting symmetry unless such an order lowers it. All this is at 0 K, for perfectly ordered crystals, without zero-point energy, spin–orbit coupling or a Hubbard U. VASP gives the energies, forces and stresses, and our own optimiser moves the atoms and the cell, with the stress corrected for the finite cutoff."}, "values": {"volume_Å3_per_atom": 22.81, "density_g_per_cm3": 4.66, "formation_energy_eV_per_atom": -0.24, "band_gap_eV": 0.32, "least_direct_gap_eV": 0.51, "magnetic_order": "none"}, "structure": {"cell": {"a": 11.846, "b": 7.064, "c": 6.544}, "sites": [["Ag", "8b", 0.1544, 0.1476, 0], ["Ge", "4a", 0, 0.3401, 0.4674], ["S", "4a", 0, 0.3567, 0.8311], ["S", "8b", 0.1583, 0.1938, 0.3839]], "relaxed_in": "optB88-vdW", "starting_structure": "a calculated one from the Materials Project", "before_relaxation": {"space_group": "Cmc2_1", "cell": {"a": 11.824, "b": 7.03, "c": 6.446}, "sites": [["Ag", "8b", 0.1554, 0.1498, 0], ["Ge", "4a", 0, 0.3392, 0.4721], ["S", "4a", 0, 0.3598, 0.8358], ["S", "8b", 0.1563, 0.1938, 0.3896]]}}, "notes_on_the_results": {"notes": ["Relaxed Ag₂GeS₃: space group Cmc2_1, 12 atoms in the primitive cell, 22.81 Å³ per atom, 4.66 g/cm³", "Neighbours: Ag has 4 S (2 at 2.53 and 2 at 2.60 Å) [AgS₄ tetrahedron, angles 103 to 115°]. Ge has 4 S (2 at 2.21, 1 at 2.32 and 1 at 2.38 Å) [GeS₄ tetrahedron, angles 106 to 116°]. S1 has 2 Ge at 2.32 and 2.38 Å and 2 Ag at 2.60 Å. S2 has 1 Ge at 2.21 Å and 3 Ag (2 at 2.53 and 1 at 2.60 Å). The shortest Ag–Ag distance is 3.66 Å, Ag–Ge 3.81 Å and Ge–Ge 3.98 Å.", "Formation energy: −0.240 eV per atom, from fcc Ag (space group Fm-3m), Ge (space group Fd-3m) and orthorhombic S₈ (space group Fddd).", "Magnetism: no moments survive from a start with parallel spins.", "Band gap (optB88-vdW): 0.32 eV, indirect, from a point near k = (1, 0.18, 0) to Γ. The least direct gap is 0.51 eV, at Γ. Here k is in the reciprocal axes of the conventional cell."]}, "run_times": {"this_calculation": ["VASP, optB88-vdW single point, 3 runs (12 atoms): from 58 s (72 k-points) to 95 s (128 k-points) on 16 vCPUs (AMD EPYC), summing to 4.1 min.", "The learned potential PET-OMat, finite-difference Hessian to precondition DFT's relaxation (12 atoms): 10 s on 4 vCPUs (AMD EPYC).", "VASP, optB88-vdW relaxation (12 atoms, 36 k-points, 4 steps): 2.9 min on 16 vCPUs (AMD EPYC).", "VASP, optB88-vdW single point with band energies (12 atoms, 72 k-points, bands at 108 k-points): 3.0 min on 16 vCPUs (AMD EPYC).", "Together these used 2.7 vCPU-hours."]}}